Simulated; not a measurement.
{"series": "Ions by the loss of F from AlFX, in the gas", "what_changes": "the ligand X", "about": "These values are gathered from the members' own records, and the series may have further members that aren't given here. A pair of members is compared in the methods that have both. The methods disagree on it if two put it in opposite orders, each by more than any stated margin, and it's otherwise too close to tell if one is within that margin. Signs are counted likewise. A percentage is null where the mean size is within the margin. Agreement between methods doesn't show that they're right.", "quantities": [{"quantity": "the threshold at 0 K of dissociative attachment, with the electron on what is lost, in eV", "methods_and_checks": ["A threshold is the least energy that an electron has to bring for the parts at rest, with no barrier or resonance calculated, and a negative one means that the step gives out energy. Single points in PySCF, in a triple-zeta basis with diffuse functions (quadruple zeta for CCSD(T)), on ωB97X-D3(BJ) structures, with a shared spin–orbit shift and, unless the value is vertical, zero-point energy. A member may never have been made. Each ion has the lowest form that any start reached. Other isomers weren't searched for, and may lie lower. Thresholds of attachment aren't checked against measurements."], "members": [{"member": "e⁻ + AlHF → AlH + F⁻ (X = H)", "ωB97M-V": 1.78, "PBE0-D3(BJ)": 2.04, "r²SCAN-D4": 2.27, "B2GP-PLYP-D3(BJ)": 1.95, "CCSD(T)": 1.93}, {"member": "e⁻ + AlF2 → AlF + F⁻ (X = F)", "ωB97M-V": 0.97, "PBE0-D3(BJ)": 1.28, "r²SCAN-D4": 1.51, "B2GP-PLYP-D3(BJ)": 1.2, "CCSD(T)": 1.19}, {"member": "e⁻ + AlFCl → AlCl + F⁻ (X = Cl)", "ωB97M-V": 1.09, "PBE0-D3(BJ)": 1.38, "r²SCAN-D4": 1.62, "B2GP-PLYP-D3(BJ)": 1.28, "CCSD(T)": 1.29}, {"member": "e⁻ + AlFBr → AlBr + F⁻ (X = Br)", "ωB97M-V": 1.12, "PBE0-D3(BJ)": 1.4, "r²SCAN-D4": 1.63, "B2GP-PLYP-D3(BJ)": 1.3, "CCSD(T)": 1.31}, {"member": "e⁻ + AlFI → AlI + F⁻ (X = I)", "ωB97M-V": 1.2, "PBE0-D3(BJ)": 1.45, "r²SCAN-D4": 1.68, "B2GP-PLYP-D3(BJ)": 1.35, "CCSD(T)": 1.37}, {"member": "e⁻ + AlF(NH2) → Al(NH2) + F⁻ (X = NH2, amido)", "ωB97M-V": 1.39, "PBE0-D3(BJ)": 1.67, "r²SCAN-D4": 1.89, "B2GP-PLYP-D3(BJ)": 1.59, "CCSD(T)": 1.58}, {"member": "e⁻ + AlF(OH) → Al(OH) + F⁻ (X = OH, hydroxo)", "ωB97M-V": 1.08, "PBE0-D3(BJ)": 1.38, "r²SCAN-D4": 1.6, "B2GP-PLYP-D3(BJ)": 1.29, "CCSD(T)": 1.28}], "agreement": {"margin": 0.05, "all methods": {"on_each_member's_sign": {"agree": 7, "disagree": 0}, "on_each_pair's_order": {"agree": 17, "disagree": 0, "too_close_to_tell": 4}}, "PBE0-D3(BJ) against ωB97M-V": {"on_each_member's_sign": {"agree": 7, "disagree": 0}, "on_each_pair's_order": {"agree": 17, "disagree": 0, "too_close_to_tell": 4}, "mean_difference": 0.281, "mean_absolute_difference_as_percent_of_the_mean_size": 22.8, "mean_absolute_difference_in_changes_between_members_as_percent_of_their_mean_size": 8.5}, "r²SCAN-D4 against ωB97M-V": {"on_each_member's_sign": {"agree": 7, "disagree": 0}, "on_each_pair's_order": {"agree": 17, "disagree": 0, "too_close_to_tell": 4}, "mean_difference": 0.51, "mean_absolute_difference_as_percent_of_the_mean_size": 41.4, "mean_absolute_difference_in_changes_between_members_as_percent_of_their_mean_size": 8.9}, "B2GP-PLYP-D3(BJ) against ωB97M-V": {"on_each_member's_sign": {"agree": 7, "disagree": 0}, "on_each_pair's_order": {"agree": 17, "disagree": 0, "too_close_to_tell": 4}, "mean_difference": 0.19, "mean_absolute_difference_as_percent_of_the_mean_size": 15.4, "mean_absolute_difference_in_changes_between_members_as_percent_of_their_mean_size": 10.8}, "CCSD(T) against ωB97M-V": {"on_each_member's_sign": {"agree": 7, "disagree": 0}, "on_each_pair's_order": {"agree": 18, "disagree": 0, "too_close_to_tell": 3}, "mean_difference": 0.189, "mean_absolute_difference_as_percent_of_the_mean_size": 15.3, "mean_absolute_difference_in_changes_between_members_as_percent_of_their_mean_size": 8.9}}}, {"quantity": "the threshold at 0 K of dissociative ionisation, in eV", "methods_and_checks": ["A threshold is the least energy that an electron has to bring for the parts at rest, with no barrier or resonance calculated, and a negative one means that the step gives out energy. Single points in PySCF, in a triple-zeta basis with diffuse functions (quadruple zeta for CCSD(T)), on ωB97X-D3(BJ) structures, with a shared spin–orbit shift and, unless the value is vertical, zero-point energy. A member may never have been made. Each ion has the lowest form that any start reached. Other isomers weren't searched for, and may lie lower. The check that follows covers only the members that are marked as within it. On 16 measured thresholds of dissociative ionisation (of halomethanes, three hydrides and three carbonyls), ωB97M-V is off by a mean of 0.25 eV (2.1%), which passes the limit of 3% that was set beforehand, as do its trends."], "members": [{"member": "e⁻ + AlHF → AlH⁺ + F + 2 e⁻ (X = H)", "ωB97M-V": 13.32, "PBE0-D3(BJ)": 13.39, "r²SCAN-D4": 13.57, "B2GP-PLYP-D3(BJ)": 13.41, "CCSD(T)": 13.56}, {"member": "e⁻ + AlF2 → AlF⁺ + F + 2 e⁻ (X = F)", "ωB97M-V": 14.06, "PBE0-D3(BJ)": 14.09, "r²SCAN-D4": 14.21, "B2GP-PLYP-D3(BJ)": 14.12, "CCSD(T)": 14.2}, {"member": "e⁻ + AlFCl → AlCl⁺ + F + 2 e⁻ (X = Cl)", "ωB97M-V": 13.71, "PBE0-D3(BJ)": 13.73, "r²SCAN-D4": 13.88, "B2GP-PLYP-D3(BJ)": 13.77, "CCSD(T)": 13.88}, {"member": "e⁻ + AlFBr → AlBr⁺ + F + 2 e⁻ (X = Br)", "ωB97M-V": 13.55, "PBE0-D3(BJ)": 13.56, "r²SCAN-D4": 13.72, "B2GP-PLYP-D3(BJ)": 13.6, "CCSD(T)": 13.72}, {"member": "e⁻ + AlFI → AlI⁺ + F + 2 e⁻ (X = I)", "ωB97M-V": 13.3, "PBE0-D3(BJ)": 13.3, "r²SCAN-D4": 13.47, "B2GP-PLYP-D3(BJ)": 13.32, "CCSD(T)": 13.44}, {"member": "e⁻ + AlF(NH2) → Al(NH2)⁺ + F + 2 e⁻ (X = NH2, amido)", "ωB97M-V": 13.22, "PBE0-D3(BJ)": 13.23, "r²SCAN-D4": 13.38, "B2GP-PLYP-D3(BJ)": 13.28, "CCSD(T)": 13.4}, {"member": "e⁻ + AlF(OH) → Al(OH)⁺ + F + 2 e⁻ (X = OH, hydroxo)", "ωB97M-V": 13.48, "PBE0-D3(BJ)": 13.49, "r²SCAN-D4": 13.6, "B2GP-PLYP-D3(BJ)": 13.5, "CCSD(T)": 13.6}], "agreement": {"margin": 0.05, "all methods": {"on_each_member's_sign": {"agree": 7, "disagree": 0}, "on_each_pair's_order": {"agree": 18, "disagree": 0, "too_close_to_tell": 3}}, "PBE0-D3(BJ) against ωB97M-V": {"on_each_member's_sign": {"agree": 7, "disagree": 0}, "on_each_pair's_order": {"agree": 20, "disagree": 0, "too_close_to_tell": 1}, "mean_difference": 0.0214, "mean_absolute_difference_as_percent_of_the_mean_size": 0.2, "mean_absolute_difference_in_changes_between_members_as_percent_of_their_mean_size": 7.3}, "r²SCAN-D4 against ωB97M-V": {"on_each_member's_sign": {"agree": 7, "disagree": 0}, "on_each_pair's_order": {"agree": 19, "disagree": 0, "too_close_to_tell": 2}, "mean_difference": 0.17, "mean_absolute_difference_as_percent_of_the_mean_size": 1.3, "mean_absolute_difference_in_changes_between_members_as_percent_of_their_mean_size": 12.3}, "B2GP-PLYP-D3(BJ) against ωB97M-V": {"on_each_member's_sign": {"agree": 7, "disagree": 0}, "on_each_pair's_order": {"agree": 19, "disagree": 0, "too_close_to_tell": 2}, "mean_difference": 0.0514, "mean_absolute_difference_as_percent_of_the_mean_size": 0.4, "mean_absolute_difference_in_changes_between_members_as_percent_of_their_mean_size": 8.4}, "CCSD(T) against ωB97M-V": {"on_each_member's_sign": {"agree": 7, "disagree": 0}, "on_each_pair's_order": {"agree": 18, "disagree": 0, "too_close_to_tell": 3}, "mean_difference": 0.166, "mean_absolute_difference_as_percent_of_the_mean_size": 1.2, "mean_absolute_difference_in_changes_between_members_as_percent_of_their_mean_size": 13.2}}}, {"quantity": "the threshold at 0 K of dissociative attachment, with the electron on what remains, in eV", "methods_and_checks": ["A threshold is the least energy that an electron has to bring for the parts at rest, with no barrier or resonance calculated, and a negative one means that the step gives out energy. Single points in PySCF, in a triple-zeta basis with diffuse functions (quadruple zeta for CCSD(T)), on ωB97X-D3(BJ) structures, with a shared spin–orbit shift and, unless the value is vertical, zero-point energy. A member may never have been made. Each ion has the lowest form that any start reached. Other isomers weren't searched for, and may lie lower. Thresholds of attachment aren't checked against measurements."], "members": [{"member": "e⁻ + AlHF → AlH⁻ + F (X = H)", "ωB97M-V": 5.06, "PBE0-D3(BJ)": 4.93, "r²SCAN-D4": 5.13, "B2GP-PLYP-D3(BJ)": 5.19, "CCSD(T)": 5.07}, {"member": "e⁻ + AlFCl → AlCl⁻ + F (X = Cl)", "ωB97M-V": 4.42, "PBE0-D3(BJ)": 4.33, "r²SCAN-D4": 4.58, "B2GP-PLYP-D3(BJ)": 4.54, "CCSD(T)": 4.49}, {"member": "e⁻ + AlFBr → AlBr⁻ + F (X = Br)", "ωB97M-V": 4.32, "PBE0-D3(BJ)": 4.22, "r²SCAN-D4": 4.48, "B2GP-PLYP-D3(BJ)": 4.43, "CCSD(T)": 4.38}, {"member": "e⁻ + AlFI → AlI⁻ + F (X = I)", "ωB97M-V": 4.18, "PBE0-D3(BJ)": 4.08, "r²SCAN-D4": 4.33, "B2GP-PLYP-D3(BJ)": 4.28, "CCSD(T)": 4.23}], "agreement": {"margin": 0.05, "all methods": {"on_each_member's_sign": {"agree": 4, "disagree": 0}, "on_each_pair's_order": {"agree": 6, "disagree": 0}}, "PBE0-D3(BJ) against ωB97M-V": {"on_each_member's_sign": {"agree": 4, "disagree": 0}, "on_each_pair's_order": {"agree": 6, "disagree": 0}, "mean_difference": -0.105, "mean_absolute_difference_as_percent_of_the_mean_size": 2.3, "mean_absolute_difference_in_changes_between_members_as_percent_of_their_mean_size": 4.4}, "r²SCAN-D4 against ωB97M-V": {"on_each_member's_sign": {"agree": 4, "disagree": 0}, "on_each_pair's_order": {"agree": 6, "disagree": 0}, "mean_difference": 0.135, "mean_absolute_difference_as_percent_of_the_mean_size": 3.0, "mean_absolute_difference_in_changes_between_members_as_percent_of_their_mean_size": 10.2}, "B2GP-PLYP-D3(BJ) against ωB97M-V": {"on_each_member's_sign": {"agree": 4, "disagree": 0}, "on_each_pair's_order": {"agree": 6, "disagree": 0}, "mean_difference": 0.115, "mean_absolute_difference_as_percent_of_the_mean_size": 2.6, "mean_absolute_difference_in_changes_between_members_as_percent_of_their_mean_size": 3.6}, "CCSD(T) against ωB97M-V": {"on_each_member's_sign": {"agree": 4, "disagree": 0}, "on_each_pair's_order": {"agree": 6, "disagree": 0}, "mean_difference": 0.0475, "mean_absolute_difference_as_percent_of_the_mean_size": 1.1, "mean_absolute_difference_in_changes_between_members_as_percent_of_their_mean_size": 6.9}}}]}